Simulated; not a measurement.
{"formula": "Bi2MoO6", "space_group": "P4_2/mnm", "property": "refractive index and optical absorption", "method": {"name": "r²SCAN by independent particles, moved to HSE06's gap, without excitons, local fields, phonons or spin–orbit coupling", "program": "dft", "known_error": "In our tests on 54 crystals with direct gaps over 1.2 eV, it missed the refractive index measured below the gap by 3% on average, while Abbe numbers were about a quarter too high, and absorption near the edge was often only half the measured."}, "notes": ["If p, d or f levels of Bi form a band edge, spin–orbit coupling mixes them, which can shrink the spread between polarisations.", "The onsets share the error of HSE06's gap. In our tests on 56 compounds of Tl, Pb or Bi, HSE06 without spin–orbit coupling missed the measured gap by 0.5 eV on average, and was usually too wide.", "The remaining notes are on the crystal's structure and ground state.", "With spin–orbit coupling a gap in r²SCAN is usually too narrow, so it needn't be nearer the real one than the gap without."], "caution": "Some of these results are doubtful; see the notes after them.", "values": {"refractive_index_at_long_wavelengths": 2.92, "electronic_permittivity": 8.55, "refractive_index_at_589_nm": 3.95, "refractive_index_at_589_nm_by_polarisation": {"across c": 3.53, "along c": 4.69}, "birefringence_at_long_wavelengths": 0.541, "birefringence_at_589_nm": 1.166, "abbe_number": null, "onset_of_direct_absorption_at_1_per_μm_eV": 1.81, "onset_above_band_gap_eV": 0.21, "onset_of_direct_absorption_at_10_per_μm_eV": 2.04, "direct_absorption_at_589_nm_per_μm": 13, "efficiency_of_an_ideal_solar_cell_0.5_μm_thick_by_direct_absorption_percent": 22.9}, "structure": {"cell": {"a": 5.029, "c": 10.301}, "sites": [["Bi", "4e", 0, 0, 0.3359], ["Mo", "2a", 0, 0, 0], ["O", "4f", 0.2757, 0.2757, 0], ["O", "8j", 0.3189, 0.3189, 0.3623]], "relaxed_in": "r²SCAN", "starting_structure": "a calculated one from the Alexandria database"}, "ground_state": {"method": "r²SCAN", "program": "dft", "energy_above_hull_meV_per_atom": 152, "magnetic_order": "none"}, "notes_on_the_results": {"notes": ["Every transition is moved up by 0.49 eV, which makes the least direct gap 1.80 eV, as in HSE06. The band gap in HSE06 is 1.60 eV, and without phonons nothing is absorbed between the two.", "The transition across r²SCAN's least direct gap, at Γ, is allowed: its Kane energy 2|p|²/m is 2.66 eV, as a mean over polarisations (0.00 across c and 8.0 along c).", "Some polarisation reaches 1 per μm at 1.80 eV, and at 1.96 eV all of them do, a spread of 0.16 eV. By axis, it is first reached at 1.96 eV across c and 1.80 eV along c.", "Up to 9 eV, the mean ε₂, smoothed by 0.1 eV, has 5 peaks, of which the lowest in energy and the most prominent are 9.9 at 2.4 eV, 9.0 at 3.0 eV, 8.4 at 4.4 eV and 7.5 at 6.1 eV.", "Light of 589 nm lies above the direct gap, so the index there is the real part of a complex one, which we haven't tested and which can change fast with the wavelength. The mean index doesn't rise from 656 nm to 486, where it is 3.71 and 3.35, so it has no Abbe number.", "Sunlight (AM1.5G) offers 25.3 mA/cm² above the band gap of 1.60 eV, of which a film 500 nm thick on a mirror, with no reflection at its front, absorbs 19.2 by direct transitions. With only the radiative loss of a perfect absorber with that gap, a film's efficiency would be 22.9%.", "Spin–orbit coupling, which is left out, narrows the least direct gap by 0.21 eV, and may move the onsets by as much.", "The remaining notes are on the crystal's structure and ground state.", "The crystal lies 152 meV per atom above another structure of this formula, a measured one (COD 9011351) in space group Pca2_1.", "At its size, the gap in r²SCAN is typically 20 to 40% too narrow, by our tests, and can be under half the real one."]}, "run_times": {"this_property": ["HSE06 single point with band energies (18 atoms, 64 k-points, bands at 3 k-points): 28 s on 16 vCPUs (AMD EPYC).", "r²SCAN single point with independent-particle optics (18 atoms, 64 k-points, 146 bands, k·p interpolation between the k-points): 66 s on 4 vCPUs (AMD EPYC).", "r²SCAN single point with independent-particle optics (18 atoms, 64 k-points, 1 k-point for the optics, 34 empty bands): 16 s on 4 vCPUs (AMD EPYC).", "Together these used 13 vCPU-minutes."]}}